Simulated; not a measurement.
{"molecule": "LaCp", "what": "How (cyclopentadienyl)lanthanum ionises, takes up an electron and breaks into ions, in the gas", "formula": "C5H5La", "ligands": {"Cp": "cyclopentadienyl"}, "about": "Each species is calculated as one molecule in vacuum, in its lowest form found. Molecules are chosen to fill series, and some have never been made.", "series": ["The ions of MCp, in the gas", "The ions of LaX, in the gas", "The ions of LaCpₙ, in the gas", "Ions by the loss of Cp from MCp, in the gas", "Ions by the loss of X from LaX, in the gas", "Ions by the loss of Cp from LaCpₙ, in the gas"], "method": {"program": "PySCF 2.15.1, with density fitting. Our own code converges most of its orbitals, by direct minimisation, moves the atoms, and does some of its sums in a faster order.", "structures": "Relaxed in ωB97X-D3(BJ) and def2-TZVP (def2-SVP on C and H past 12 atoms), with core potentials beyond Kr, and with diffuse s and p functions for an anion. Differences of its forces gave the harmonic vibrations. Hirshfeld's charges and spins rest on spherical, spin-restricted Hartree–Fock atoms in their ground configurations, with fractional fillings.", "search": "A neutral's shapes, conformers and spins were searched with the learned potential OrbMol-v2, and then with DFT. Each ion was relaxed in its likely spins, first in def2-SVP, from the neutral's structure, from forms that the potential proposed and, with up to 8 atoms, from stretched and bent ones. It's the lowest form that any start reached, even if its bonds changed. Other isomers weren't searched for, and may lie lower.", "energies": "Differences of single points on those structures, with all electrons and scalar relativity (X2C), in x2c-TZVPPall with diffuse s, p and d functions (on H, x2c-TZVPall with a diffuse s). Each electronic state is the lowest found in ωB97X-D3(BJ), and the other methods start from it. Open shells are unrestricted, and so is a singlet where that was found to lower it. The main method is ωB97M-V, whose VV10 term is added after convergence, and B2GP-PLYP is a double hybrid. Each species has the spin that is lowest in ωB97M-V, unless all three other functionals put another lower. PBE0, and r²SCAN more so, tend to spread a hole or an extra electron too widely, which makes such ions too stable. An anion counts only if it holds its electron, in ωB97M-V and at its own structure, since the energy of one that doesn't depends on the basis.", "CCSD(T)": "On BHandHLYP's determinant of the same state, in x2c-QZVPPall with diffuse s to f functions (on H, x2c-TZVPPall with diffuse s and p). The empty orbitals are cut to the natural ones with fillings over about 10⁻⁴, and MP2 adds the rest. The valence is correlated, with the outer core of groups 1 to 12 and the filled d shell of groups 13 and 14. It isn't extrapolated to a complete basis.", "shared_terms": "Every method's value includes the same spin–orbit shift, from two-component X2C with Boettger's screening, in a split-valence basis, with 30% exact and 70% non-collinear Slater exchange, whose spin part is scaled where a transition metal's spin would otherwise change. In tests that scaling itself lowered a state by up to 0.14 eV (2% of an ionisation energy), and which states had it isn't recorded. The shift can also miss much of a degenerate level's lowering, which matters most in small radicals of heavy metals. Adiabatic values and thresholds are for 0 K, with the same unscaled zero-point energies. Vertical ones have none. An affinity is positive where the anion lies below the neutral.", "neutrals_whose_search_was_refined_in_PBE0-D3(BJ)_in_dft": ["Cp"]}, "checks_against_measurements": ["On 24 measured vertical ionisation energies of transition metals' compounds (d⁰ and d¹⁰ halides and oxides, metallocenes and two carbonyls), ωB97M-V is off by a mean of 0.22 eV (2.3%), which passes the limit of 5% that was set beforehand, as do its trends. It had no case like this one, so this counts as unchecked.", "On 23 measured adiabatic ionisation energies of transition metals' compounds (small oxides, carbonyls, Cp compounds and three monofluorides), ωB97M-V is off by a mean of 0.22 eV (2.9%), which passes the limit of 5% that was set beforehand, as do its trends. It had no case like this one, so this counts as unchecked.", "On 36 measured adiabatic electron affinities of transition metals' compounds (mostly oxides and carbonyls, with only two halides), ωB97M-V is off by a mean of 0.20 eV (9.8%), which passes the limit of 12% that was set beforehand, as do its trends. It had no case like this one, so this counts as unchecked.", "On 14 measured vertical detachment energies (two thirds of them of metal halides' closed-shell anions), ωB97M-V is off by a mean of 0.13 eV (2.7%), but that is too few to judge. It gave no value for 1 more. Its mean signed error is -2.0%, and its largest is 0.22 eV. Its differences between related molecules are 17% off, and 5 of the 5 that are clearly not zero have the right sign. The other methods' mean errors are PBE0-D3(BJ) 11.1% on 14, r²SCAN-D4 15.0% on 14, B2GP-PLYP-D3(BJ) 5.4% on 14, CCSD(T) 1.2% on 14.", "On 16 measured thresholds of dissociative ionisation (of halomethanes, three hydrides and three carbonyls), ωB97M-V is off by a mean of 0.25 eV (2.1%), which passes the limit of 3% that was set beforehand, as do its trends. It had no case like this one, so this counts as unchecked.", "Vertical affinities and the other thresholds have no check of their own."], "check_of_the_search": "120 of these molecules, of up to 25 atoms, were drawn at random and calculated again from other starts, with twice the search. Of 63 main-group ones, 59 kept their ionisation energies and adiabatic affinity within 0.05 eV (about 0.5% of an ionisation energy), and in 1 a value changed by over 0.2 eV or only one search found the ion. Of 57 with a transition metal, 54 kept their ionisation energies and adiabatic affinity within 0.05 eV (about 0.5% of an ionisation energy), and in none a value changed by over 0.2 eV or only one search found the ion.", "check_in_a_second_code": "Psi4 1.11 repeated ωB97M-V's single points for 56 small molecules drawn at random, from its own first guess and with no search for the electronic state. Of 99 adiabatic ionisation energies and affinities, 88 agree within 0.02 eV (about 0.2% of an ionisation energy, or 1% of an affinity), and 9 differ by over 0.1 eV. In 8 of those Psi4's total energies are the higher, as they would be if it stopped in a higher state. The median difference is 0.3 meV. ", "doubts": ["One determinant may give only part of the spin–orbit lowering of the free La, so thresholds that produce it may be too high.", "One determinant may give only part of the spin–orbit lowering of the free La⁺, so thresholds that produce it may be too high.", "One determinant may give only part of the spin–orbit lowering of the free La⁻, so thresholds that produce it may be too high.", "Some of these results are doubtful; see the notes after them."], "ionisation": {"vertical_ionisation_energy": {"eV": {"ωB97M-V": 4.83, "PBE0-D3(BJ)": 4.88, "r²SCAN-D4": 4.96, "B2GP-PLYP-D3(BJ)": 4.91, "CCSD(T)": 4.96}, "agreement": "They agree on its sign, and span 0.13 eV (3% of ωB97M-V's).", "of_which_eV": {"spin–orbit": 0.02}}, "adiabatic_ionisation_energy": {"eV": {"ωB97M-V": 4.76, "PBE0-D3(BJ)": 4.78, "r²SCAN-D4": 4.87, "B2GP-PLYP-D3(BJ)": 4.83, "CCSD(T)": 4.88}, "agreement": "They agree on its sign, and span 0.12 eV (3% of ωB97M-V's).", "of_which_eV": {"zero-point": 0.0, "spin–orbit": -0.01}}, "the_ion's_relaxation_from_the_neutral's_structure_in_ωB97M-V_eV": -0.05, "the_orbital_that_is_emptied_in_ωB97M-V": {"percent_on": {"La 6s": 65, "La 5d": 28, "beyond the free atoms' filled and partly filled shells": 6}, "rms_radius_Å": 2.4, "note": "One of the two states is a broken-symmetry singlet, which can make this orbital too local.", "without_that_electron_it_is_a": "doublet"}}, "attachment": {"vertical_electron_affinity": {"eV": {"ωB97M-V": 0.52, "PBE0-D3(BJ)": 0.59, "r²SCAN-D4": 0.59, "B2GP-PLYP-D3(BJ)": 0.52, "CCSD(T)": 0.73}, "agreement": "They agree on its sign, and span 0.21 eV (40% of ωB97M-V's).", "of_which_eV": {"spin–orbit": 0.04}}, "adiabatic_electron_affinity": {"eV": {"ωB97M-V": 0.56, "PBE0-D3(BJ)": 0.61, "r²SCAN-D4": 0.62, "B2GP-PLYP-D3(BJ)": 0.55, "CCSD(T)": 0.77}, "agreement": "They agree on its sign, and span 0.22 eV (39% of ωB97M-V's).", "of_which_eV": {"zero-point": 0.03, "spin–orbit": 0.02}}, "anion's_vertical_detachment_energy": {"eV": {"ωB97M-V": 0.54, "PBE0-D3(BJ)": 0.6, "r²SCAN-D4": 0.6, "B2GP-PLYP-D3(BJ)": 0.53, "CCSD(T)": 0.75}, "agreement": "They agree on its sign, and span 0.22 eV (41% of ωB97M-V's).", "of_which_eV": {"spin–orbit": 0.02}}, "the_ion's_relaxation_from_the_neutral's_structure_in_ωB97M-V_eV": -0.02, "the_extra_electron's_orbital_in_the_relaxed_anion_in_ωB97M-V": {"percent_on": {"La 5d": 73, "La 6s": 12, "C 2p": 8, "beyond the free atoms' filled and partly filled shells": 8}, "rms_radius_Å": 2.2, "note": "One of the two states is a broken-symmetry singlet, which can make this orbital too local.", "without_that_electron_it_is_a": "singlet"}}, "breaking": {"a_threshold_is": "The least energy that an electron has to bring, for two parts at rest in their lowest forms. An ion can appear later than that, since no barrier or rate of breaking is calculated, and attachment happens only at the molecule's resonances, which aren't calculated either. A negative threshold means that the step gives out energy. To break a bond into neutrals or an ion pair, an electron usually has to excite the molecule first, which can take several eV more than the energy given. Only the breaks that are listed were calculated, and another, such as one within a ligand or the loss of H2 or HX, may need less.", "breaks": [{"parts": [{"species": "La", "name": "lanthanum atom", "spins": {"La": "doublet", "La⁺": "triplet", "La⁻": "triplet"}, "in_ωB97M-V_eV": {"adiabatic ionisation energy": 5.5, "adiabatic electron affinity": 0.22}}, {"species": "Cp", "name": "cyclopentadienyl radical", "spins": {"Cp": "doublet", "Cp⁺": "triplet", "Cp⁻": "singlet"}, "in_ωB97M-V_eV": {"adiabatic ionisation energy": 8.32, "adiabatic electron affinity": 1.78}}], "thresholds": [{"bond dissociation energy at 0 K": "LaCp → La + Cp", "eV": {"ωB97M-V": 4.09, "PBE0-D3(BJ)": 4.1, "r²SCAN-D4": 3.98, "B2GP-PLYP-D3(BJ)": 4.29, "CCSD(T)": 4.1}, "agreement": "They agree on its sign, and span 0.31 eV (8% of ωB97M-V's).", "of_which_eV": {"zero-point": -0.13, "spin–orbit": -0.11}}, {"dissociative ionisation": "e⁻ + LaCp → La⁺ + Cp + 2 e⁻", "eV": {"ωB97M-V": 9.58, "PBE0-D3(BJ)": 9.59, "r²SCAN-D4": 9.51, "B2GP-PLYP-D3(BJ)": 9.88, "CCSD(T)": 9.77}, "agreement": "They agree on its sign, and span 0.37 eV (4% of ωB97M-V's).", "of_which_eV": {"zero-point": -0.13, "spin–orbit": -0.03}, "dissociation_energy_of_LaCp⁺_into_these_in_ωB97M-V_eV": 4.82}, {"dissociative ionisation": "e⁻ + LaCp → La + Cp⁺ + 2 e⁻", "eV": {"ωB97M-V": 12.4, "PBE0-D3(BJ)": 12.34, "r²SCAN-D4": 12.18, "B2GP-PLYP-D3(BJ)": 12.47, "CCSD(T)": 12.49}, "agreement": "They agree on its sign, and span 0.31 eV (3% of ωB97M-V's).", "of_which_eV": {"zero-point": -0.05, "spin–orbit": -0.11}, "dissociation_energy_of_LaCp⁺_into_these_in_ωB97M-V_eV": 7.64}, {"dissociative attachment": "e⁻ + LaCp → La⁻ + Cp", "eV": {"ωB97M-V": 3.87, "PBE0-D3(BJ)": 3.69, "r²SCAN-D4": 3.57, "B2GP-PLYP-D3(BJ)": 4.0, "CCSD(T)": 3.7}, "agreement": "They agree on its sign, and span 0.43 eV (11% of ωB97M-V's).", "of_which_eV": {"zero-point": -0.13, "spin–orbit": -0.01}, "dissociation_energy_of_LaCp⁻_into_these_in_ωB97M-V_eV": 4.43}, {"dissociative attachment": "e⁻ + LaCp → La + Cp⁻", "eV": {"ωB97M-V": 2.3, "PBE0-D3(BJ)": 2.36, "r²SCAN-D4": 2.29, "B2GP-PLYP-D3(BJ)": 2.45, "CCSD(T)": 2.29}, "agreement": "They agree on its sign, and span 0.16 eV (7% of ωB97M-V's).", "of_which_eV": {"zero-point": -0.13, "spin–orbit": -0.11}, "dissociation_energy_of_LaCp⁻_into_these_in_ωB97M-V_eV": 2.86}, {"ion pair": "e⁻ + LaCp → La⁺ + Cp⁻ + e⁻", "eV": {"ωB97M-V": 7.8, "PBE0-D3(BJ)": 7.86, "r²SCAN-D4": 7.82, "B2GP-PLYP-D3(BJ)": 8.04, "CCSD(T)": 7.96}, "agreement": "They agree on its sign, and span 0.24 eV (3% of ωB97M-V's).", "of_which_eV": {"zero-point": -0.13, "spin–orbit": -0.03}}]}], "notes": ["In ωB97M-V the lowest dissociative ionisation here is e⁻ + LaCp → La⁺ + Cp + 2 e⁻, at 9.58 eV. It's the lowest in the other methods too.", "In ωB97M-V the lowest dissociative attachment here is e⁻ + LaCp → La + Cp⁻, at 2.30 eV. It's the lowest in the other methods too."]}, "structures": [{"species": "LaCp", "spin": "singlet", "⟨S²⟩_in_ωB97M-V": 0.45, "spins_relaxed": ["singlet", "triplet"], "electronic_energies_of_other_low_spins_over_this_one_eV": {"triplet": {"ωB97M-V": 0.1, "PBE0-D3(BJ)": -0.05, "r²SCAN-D4": -0.06, "B2GP-PLYP-D3(BJ)": 0.05}}, "starts_relaxed": {"by the learned potential": 50, "by DFT": 2}, "in_ωB97X-D3(BJ)": {"parts": [{"part": "La", "count": 1, "Hirshfeld_charge_e": 0.25, "Hirshfeld_spin": 0.0}, {"part": "Cp", "count": 1, "distances_Å": {"La–C": [2.721, 2.726, 2.732, 2.739, 2.742]}, "Hirshfeld_charge_e": -0.25, "Hirshfeld_spin": 0.0}], "zero_point_energy_eV": 2.265, "atoms_Å": "La 0.000 0.000 0.000; C 2.543 0.888 -0.497; C 1.871 2.004 0.042; C 1.585 1.732 1.396; C 2.081 0.444 1.696; C 2.674 -0.078 0.524; H 2.898 0.789 -1.513; H 1.619 2.911 -0.491; H 1.082 2.396 2.085; H 2.031 -0.049 2.657; H 3.154 -1.042 0.430"}}, {"species": "LaCp⁺", "spin": "doublet", "⟨S²⟩_in_ωB97M-V": 0.75, "starts_relaxed": {"by the learned potential": 14, "by DFT": 2}, "in_ωB97X-D3(BJ)": {"parts": [{"part": "La", "count": 1, "Hirshfeld_charge_e": 1.05, "Hirshfeld_spin": 0.86}, {"part": "Cp", "count": 1, "distances_Å": {"La–C": [2.619, 2.624, 2.658, 2.666, 2.688]}, "Hirshfeld_charge_e": -0.05, "Hirshfeld_spin": 0.13}], "zero_point_energy_eV": 2.266, "atoms_Å": "La 0.000 0.000 0.000; C 2.460 0.876 -0.539; C 1.798 1.998 0.005; C 1.500 1.723 1.358; C 1.982 0.423 1.659; C 2.578 -0.103 0.479; H 2.841 0.794 -1.549; H 1.571 2.917 -0.520; H 1.025 2.403 2.053; H 1.966 -0.052 2.631; H 3.092 -1.050 0.393"}}, {"species": "LaCp⁻", "spin": "doublet", "⟨S²⟩_in_ωB97M-V": 0.77, "spins_relaxed": ["doublet", "quartet"], "electronic_energies_of_other_low_spins_over_this_one_eV": {"quartet": {"ωB97M-V": 0.59, "PBE0-D3(BJ)": 0.35, "r²SCAN-D4": 0.3, "B2GP-PLYP-D3(BJ)": 0.49}}, "starts_relaxed": {"by the learned potential": 28, "by DFT": 4}, "in_ωB97X-D3(BJ)": {"parts": [{"part": "La", "count": 1, "Hirshfeld_charge_e": -0.48, "Hirshfeld_spin": 0.81}, {"part": "Cp", "count": 1, "distances_Å": {"La–C": [2.727, 2.749, 2.758, 2.795, 2.8]}, "Hirshfeld_charge_e": -0.52, "Hirshfeld_spin": 0.19}], "zero_point_energy_eV": 2.237, "atoms_Å": "La 0.000 0.000 0.000; C 2.160 0.436 1.657; C 2.760 -0.041 0.472; C 2.582 0.927 -0.533; C 1.870 2.014 0.022; C 1.608 1.713 1.384; H 2.130 -0.082 2.606; H 3.241 -1.002 0.347; H 2.908 0.840 -1.560; H 1.585 2.918 -0.498; H 1.104 2.354 2.092"}}], "notes_on_the_results": {"doubts": ["The methods disagree on the spin of LaCp: the triplet is lower in PBE0-D3(BJ) and r²SCAN-D4, by up to 0.06 eV. The relaxed LaCp is taken as the singlet in every method.", "In ωB97M-V, LaCp is a mixture of spins (⟨S²⟩ is 0.45, against 0.00 for a pure singlet), and no energy is corrected for that.", "In the reference determinant of CCSD(T), LaCp⁻ is a mixture of spins (⟨S²⟩ is 0.91, against 0.75 for a pure doublet), which makes CCSD(T) and B2GP-PLYP-D3(BJ) less sure.", "In the reference determinant of CCSD(T), La is a mixture of spins (⟨S²⟩ is 1.19, against 0.75 for a pure doublet), which makes CCSD(T) and B2GP-PLYP-D3(BJ) less sure.", "The lowest state of LaCp⁺ at the neutral's structure differs from the neutral's by more than one electron's orbital, so a spectrum's first strong band may be another's.", "In the reference determinant of CCSD(T), LaCp⁻ at the neutral's structure is a mixture of spins (⟨S²⟩ is 0.91, against 0.75 for a pure doublet), which makes CCSD(T) and B2GP-PLYP-D3(BJ) less sure.", "In ωB97M-V, LaCp at the anion's structure is a mixture of spins (⟨S²⟩ is 0.45, against 0.00 for a pure singlet), and no energy is corrected for that."]}, "run_times": ["search over shapes, conformers and spins, with the learned potential OrbMol-v2 (11 atoms): 33 s on 4 vCPUs (AMD EPYC).", "ωB97X-D3(BJ) relaxations of a neutral species, with its vibrations, and its single points in four functionals and with spin–orbit coupling, and its ions at that structure, its Hartree–Fock orbitals and its dipole in small fields, in PySCF (11 atoms): 2,425 s on 8 vCPUs (AMD EPYC).", "CCSD(T) in a quadruple-zeta basis, in PySCF, 6 runs (11 atoms): 770 to 2,579 s each on 16 vCPUs (AMD EPYC).", "search over the ions' shapes, conformers and spins, with the learned potential OrbMol-v2, 2 runs (10 to 11 atoms): 28 to 36 s each on 4 vCPUs (AMD EPYC).", "ωB97X-D3(BJ) relaxations of a cation, with its vibrations, and its single points in four functionals and with spin–orbit coupling, in PySCF (11 atoms): 817 s on 8 vCPUs (AMD EPYC).", "ωB97X-D3(BJ) relaxations of an anion, with its vibrations, and its single points in four functionals and with spin–orbit coupling, in PySCF (11 atoms): 2,404 s on 8 vCPUs (AMD EPYC).", "ωB97X-D3(BJ) relaxations of a neutral species, with its vibrations, and its single points in four functionals and with spin–orbit coupling, and its ions at that structure, its Hartree–Fock orbitals and its dipole in small fields, in PySCF, 2 runs (1 to 10 atoms): 126 to 519 s each on 4 vCPUs (AMD EPYC).", "CCSD(T) in a quadruple-zeta basis, in PySCF, 3 runs (1 atoms): 32 to 55 s each on 4 vCPUs (AMD EPYC).", "ωB97X-D3(BJ) relaxations of a cation, with its vibrations, and its single points in four functionals and with spin–orbit coupling, in PySCF, 2 runs (1 to 10 atoms): 90 to 537 s each on 4 vCPUs (AMD EPYC, Intel Xeon).", "ωB97X-D3(BJ) relaxations of an anion, with its vibrations, and its single points in four functionals and with spin–orbit coupling, in PySCF, 2 runs (1 to 10 atoms): 139 to 441 s each on 4 vCPUs (AMD EPYC).", "CCSD(T) in a quadruple-zeta basis, in PySCF, 3 runs (10 atoms): 145 to 487 s each on 8 vCPUs (AMD EPYC, Intel Xeon).", "a repeat of two charges' ωB97M-V single points, for the orbital between them, in PySCF, 3 runs (11 atoms): 168 to 188 s each on 8 vCPUs (AMD EPYC)."]}